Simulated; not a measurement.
{"formula": "CeAuSn", "space_group": "P6_3/mmc", "property": "orbital make-up of the electronic states", "method": {"name": "r²SCAN, with Löwdin's projections of the states", "program": "our DFT code", "known_error": "In our tests on 61 crystals, our DFT code and VASP agreed within 0.05 eV on a centre and 1 point on a share nine times in ten, but another choice of orbitals often changes a share by 10 to 60% of itself, and typically moves a centre by 0.1 eV, or by 0.3 for an early metal's d and 0.7 for a metal's p."}, "notes": ["Our DFT code projects the states on free atoms' orbitals, made orthogonal by Löwdin's method, and our own script averages over energy, so counts and shares are approximate.", "A shell's centre is the mean energy of the middle 80% of its filled states, over all its element's atoms, and its marks are the means around their 10% and 90% points. Its count includes its share of the bonds, so a formally empty shell has one too.", "Energies are from the Fermi level, and states are counted down to −12 eV, or −17 for Ce 5d, Sn 5s and Sn 5p. A shell may have gaps between its marks, so its centre is a mean and needn't be a level. Weight in a distant band can pull a mark far out, and the centre too.", "Densities of states are of both spins, and are converged to about 5%, except beside narrow peaks and in dips. Those at the Fermi level are averaged over about 0.1 eV, so beside a steep edge they take in its tail.", "The rest of the states lies in shells that aren't named, such as most elements' outer s, or in no orbital, as between the atoms. Most metals' empty p shells aren't projected on, so their neighbours' counts and shares take in part of that weight.", "The d shell of Ce is wide enough to take in part of the neighbours' states, so its weight in the filled states and at the Fermi level can be too high.", "These states are calculated without spin–orbit coupling, which would split Au 5d, Ce 4f and Sn 5p.", "The remaining notes are on the crystal's structure and ground state.", "A real form can lie above another if it is made at high pressure or temperature. DFT can also misrank two forms, as r²SCAN puts rutile above anatase, and hcp Co above bcc.", "r²SCAN leaves the 4f electron of trivalent Ce at the Fermi level, which can make an insulator a metal. A partly filled 4f shell has several states in r²SCAN, and a calculation can end in one that is up to 0.1 eV per atom above the lowest.", "r²SCAN can give a metal moments that are too large, or that the real one lacks, and can choose the wrong order."], "caution": "The crystal's structure or ground state is in some doubt; see the notes after the results.", "structure": {"cell": {"a": 4.71, "c": 8.118}, "sites": [["Ce", "2a", 0, 0, 0], ["Au", "2c", "1/3", "2/3", 0.25], ["Sn", "2d", "1/3", "2/3", 0.75]], "relaxed_in": "r²SCAN", "starting_structure": "a calculated one from the Materials Project"}, "values": {"filled_shells": {"Ce 5d": {"electrons_per_atom": 2.0, "centre_eV": -2.64, "lower_mark_eV": -7.0, "upper_mark_eV": -0.6}, "Ce 4f": {"electrons_per_atom": 1.2, "centre_eV": -0.71, "lower_mark_eV": -1.5, "upper_mark_eV": -0.4}, "Au 5d": {"electrons_per_atom": 9.6, "centre_eV": -5.15, "lower_mark_eV": -5.9, "upper_mark_eV": -4.2}, "Sn 5s": {"electrons_per_atom": 1.4, "centre_eV": -7.8, "lower_mark_eV": -9.0, "upper_mark_eV": -3.5}, "Sn 5p": {"electrons_per_atom": 3.1, "centre_eV": -2.48, "lower_mark_eV": -5.8, "upper_mark_eV": -0.7}}, "states_at_the_fermi_level_per_eV_per_atom": 0.24, "mean_states_per_eV_per_atom_in_ranges_from_the_fermi_level": {"−1.5 to 0 eV": 0.77, "−0.3 to 0 eV": 0.21, "0 to 0.3 eV": 1.0, "0 to 1.5 eV": 2.96}, "shares_at_the_fermi_level_percent": {"Ce 5d": 55, "Ce 4f": 19, "Sn 5p": 13, "Au 5d": 6, "Sn 5s": 1, "the rest": 7}, "states_at_the_fermi_level_per_eV_per_atom_of_its_element": {"Ce 5d": 0.4, "Ce 4f": 0.14, "Au 5d": 0.041, "Sn 5s": 0.006, "Sn 5p": 0.093}}, "ground_state": {"method": "r²SCAN", "program": "our DFT code", "energy_above_hull_meV_per_atom": 35, "magnetic_order": "antiferromagnetic", "kind_of_order_is_decided_in_this_method": false}, "notes_on_the_results": {"notes": ["Within 1.5 eV of the Fermi level the density of states, per eV and atom and averaged over about 0.1 eV, is highest (7.34) at +1.30 eV. It stays above half of that from +1.07 to +1.48 eV. Within 1.5 eV of the Fermi level it is lowest (0.20) at −0.10 eV.", "The remaining notes are on the crystal's structure and ground state.", "The crystal lies 35 meV per atom above another structure of this formula, one built by analogy with a form of SmAuSn, in space group F-43m.", "The magnetic order is undecided, since the lowest states are too close to rank with confidence.", "Spin–orbit coupling takes the ground state's density of states at the Fermi level from 0.24 to 0.30 per eV per atom."]}, "run_times": {"this_property": ["Our DFT code, r²SCAN single point with density of states (12 atoms, 324 k-points, 2,048-point k-mesh for the density of states, spin-polarised): 6.6 min on 16 vCPUs (Intel Xeon)."]}}